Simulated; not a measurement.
{"material": "amorphous SiO₂/largely crystalline HfO₂ with an oxide layer of 75% Sn and 25% Ga", "family": "dipole layers between amorphous silica and largely crystalline hafnia", "design": {"dopant": "Sn", "codopant": "Ga", "share": 25}, "added_cations_1e14_per_cm2": {"Ga": 1.81, "Sn": 5.44}, "method": "Learned potentials made this structure. NEP89 quenched the two films, and PET-MAD relaxed them, and then, with every mass set to 25 u, melted the middle of the stack at 5000 K, held it at 3200 K for 4.5 ps, cooled it to 1400 K in 9 ps and then to 100 K, and relaxed it. r²SCAN in our DFT code at 500 eV (PAW, Γ point, dipole correction) then relaxed it for up to 12 steps, towards 0.12 eV/Å. Atoms tagged 0 stayed where the potentials put them, and those tagged 2 moved as one body. The undoped stacks' and crystalline oxides' values were calculated beforehand in our DFT code, with the same PAW files. A threshold shift is the vacuum step of a blank, which is the same stack with a layer of HfO₂, less this stack's.", "check_against_measurements": {"summary": "This method missed its check against measured shifts twice. At first, against the stack with no layer, only three of La, Al, Y, Mg and Sc had the right sign, where four were asked. The blank was brought in after that, and Ti, Ta, Sr and three lanthanides were tried, the last with Y standing in for them in the melt. Differences between layers were then 0.32 V off (root mean square), where 0.25 was allowed and predicting no change gives 0.44. Against the blank, ten of the 11 shifts were too negative, and two of the three measured as positive weren't reproduced. The most negative shift was about twice the largest reported for it, and for the four new elements with negative measured shifts, differences were no better than predicting none. So the check supports a large change's direction, and not its size. Most measured doses are unknown, and two values are inferred from abstracts. The other elements, and the gap, thickness and energy, are unchecked.", "properties": {"threshold shift": {"bar": "missed, with differences between layers 0.32 V off, where 0.25 was allowed and predicting no change gives 0.44, and two of three measured positive shifts not reproduced", "least_change_taken_as_resolved": "0.75 V"}}}, "limits": "There is no silicon channel, gate metal or fixed charge, and the layer was put at the interface by hand. The potentials have no explicit long-range electrostatics. PET-MAD's energies favour large dipoles more than r²SCAN's do, so it probably exaggerates differences between layers. The slab's free faces can set its gap. The melt's height is fixed by an assumed volume for each oxide, which the added thickness mostly repeats.", "zero_of_the_shifts": "The blank only adds HfO₂ to HfO₂, which should shift nothing, yet its vacuum step lies 0.26 ± 0.05 V from that of the stack with no layer, for an unknown cause. So the zero of these shifts is unsure by about that much, and those from the blank were mostly more negative than the measured ones.", "cells": 120, "threshold_shift_V": {"mean": 0.114, "standard_error": 0.069}, "added_thickness_angstrom": {"mean": 2.595, "standard_error": 0.023}, "slab_gap_r2SCAN_plus_HSE06_opening_eV": {"mean": 3.74, "standard_error": 0.053}, "energy_per_cation_from_crystalline_oxide_eV": {"mean": 0.683, "standard_error": 0.032}, "single_cells_shifts_V": [0.89, 0.72, -0.09, -1.02, 0.37, 1.82, 0.38, -0.14, -0.0, -0.92, 0.75, -1.2, -0.61, -1.08, 2.73, 0.76, 1.04, -1.15, 0.05, -0.02, 0.57, -0.19, -0.58, 1.18, -0.44, -0.19, -1.28, -0.12, 1.38, -0.73, 0.5, 0.77, -0.14, 0.48, -0.1, 0.63, -0.6, 0.22, 0.97, -0.32, 0.04, 0.18, 0.59, 0.19, 0.82, 0.13, 0.15, -0.02, -0.1, 0.19, 0.3, 0.22, 0.36, -0.68, -1.0, 0.38, 1.09, -0.9, -0.32, -1.02, -0.21, 0.66, 0.22, -0.29, -0.49, -0.96, 0.16, -0.07, 0.45, -0.29, -0.91, -1.81, 0.34, 0.06, -0.37, 0.44, 1.19, 1.03, -0.78, -0.62, 0.92, -0.13, -0.75, 0.51, 0.26, -0.29, 0.11, 0.65, -0.16, 0.14, 1.13, 0.47, -0.92, -0.59, 1.16, 1.49, 0.2, 0.75, -0.04, 0.02, -0.05, -0.21, 0.08, 1.16, 0.23, 0.08, 1.59, 0.81, -0.29, -0.11, -0.47, -0.29, -0.01, 1.9, 0.57, -0.84, -0.09, -1.03, 1.47, 0.59], "report": "Means over 120 cells, each ± its standard error. Learned potentials melted, quenched and relaxed them, and r²SCAN relaxed their middles further.\nLeft out: 8 because the gap was under 0.2 eV.\nThreshold shift from the blank: +0.11 ± 0.07 V. Single cells scatter by 0.75 V, with quartiles of −0.30, +0.07 and +0.58 V.\nThat is a dipole of +0.04 ± 0.03 D for each added cation, counted positive where the hafnia's side is positive.\nFrom the stack with no layer, the shift would be +0.37 ± 0.07 V. The check against measurements didn't settle which zero is better.\nFormal ionic charges on the same atoms, with no electronic screening, would give −0.30 ± 0.41 V from the blank.\nIn 4 of the cells, HSE06 at fixed atoms moves the shift by −0.00 ± 0.02 V. That isn't included.\nNo measured shift was compared for Ga.\nNo measured shift was compared for Sn.\nGa: effective coordination number 4.1, with Ga–O bonds of 1.87 Å. Of its oxygens, 29% also bind Si and 58% Hf. Its depths have a standard deviation of 2.0 Å.\nSn: effective coordination number 4.9, with Sn–O bonds of 2.02 Å. Of its oxygens, 36% also bind Si and 56% Hf. Its depths have a standard deviation of 1.9 Å.\nAgainst the stack with no layer, Si–O–Si bridges change by −2.2 ± 0.2 a cell, and oxygens on just one Si by +4.6 ± 0.4. Against the blank, whose HfO₂ itself opens about two bridges, they change by −0.2 ± 0.2 and +0.5 ± 0.4.\nCells with an O–O bond: 3.\nThickness added to the stack with no layer: +2.60 ± 0.02 Å. The melt was held 2.60 Å taller, by an assumed 35.8 Å³ for each added cation with its oxygen, so this thickness mostly repeats an input.\nGap of the whole slab: 3.74 ± 0.05 eV, against 5.10 in the blank. It is r²SCAN's mean of 2.65 eV, plus the 1.09 eV that HSE06 adds in 4 of the cells.\nIn r²SCAN the highest filled state lies 95% on O, with 28% in the two unmelted outer layers. In r²SCAN the lowest empty state lies 57% on O, 33% on Sn, with 2% in the two unmelted outer layers. A state's shares are as our DFT code divides it among the atoms, and another division would give other shares.\nEnergy to take in a cation from Ga₂O₃ (space group 12, relaxed in r²SCAN in VASP) and SnO₂ (space group 136, relaxed in r²SCAN in VASP): +0.68 ± 0.03 eV. It includes what the fast quench leaves in the glass.\nr²SCAN's root mean square force on the melted atoms was 0.21 eV/Å before it relaxed them. The largest force left in a cell has a median of 0.10 eV/Å, and is at most 3.03.", "run_times": ["melt and quench of 2 cells with the learned potential PET-MAD, 64 runs (167 atoms): 2,105 to 6,058 s each on 4 vCPUs (AMD EPYC, Intel Xeon).", "r²SCAN relaxation in our DFT code, 128 runs (167 atoms): 113 to 1,350 s each on 16 vCPUs (AMD EPYC, Intel Xeon).", "HSE06 single point in our DFT code, 4 runs (167 atoms): 551 to 1,048 s each on 16 vCPUs (Intel Xeon)."]}